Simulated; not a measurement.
{"formula": "Ba2Si2Te5", "space_group": "Pna2_1", "property": "refractive index and optical absorption", "method": {"name": "r²SCAN+rVV10 by independent particles, moved to HSE06's gap, without excitons, local fields, phonons or spin–orbit coupling", "program": "dft", "known_error": "In our tests on 54 crystals with direct gaps over 1.2 eV, it missed the refractive index measured below the gap by 3% on average, while Abbe numbers were about a quarter too high, and absorption near the edge was often only half the measured."}, "notes": ["If p, d or f levels of Te form a band edge, spin–orbit coupling mixes them, which can brighten a weak or forbidden transition, though not one that parity forbids.", "The onsets share the error of HSE06's gap. In our tests on 150 semiconductors to which it gave 1 to 4 eV, HSE06 missed the measured gap by 0.3 eV on average, and was up to about 1 eV too narrow in ionic ones.", "Coordinates of k are in the reciprocal axes of the conventional cell.", "The remaining notes are on the crystal's structure and ground state.", "The gap in r²SCAN+rVV10 is typically 20 to 30% too narrow, by our tests."], "caution": "Some of these results are doubtful; see the notes after them.", "values": {"refractive_index_at_long_wavelengths": 2.82, "electronic_permittivity": 7.96, "refractive_index_at_589_nm": 3.31, "refractive_index_at_589_nm_by_polarisation": {"along a": 3.2, "along b": 3.3, "along c": 3.42}, "birefringence_at_long_wavelengths": 0.05, "birefringence_at_589_nm": 0.224, "abbe_number": null, "onset_of_direct_absorption_at_1_per_μm_eV": 2.19, "onset_above_band_gap_eV": 0.25, "onset_of_direct_absorption_at_10_per_μm_eV": 2.37, "direct_absorption_at_589_nm_per_μm": 0.35, "efficiency_of_an_ideal_solar_cell_0.5_μm_thick_by_direct_absorption_percent": 17.4}, "structure": {"cell": {"a": 13.396, "b": 9.128, "c": 9.915}, "sites": [["Ba", "4a", 0.1657, 0.1051, 0], ["Ba", "4a", 0.1808, 0.0638, 0.4818], ["Si", "4a", 0.022, 0.3242, 0.6928], ["Si", "4a", 0.0605, 0.5282, 0.3553], ["Te", "4a", 0.0049, 0.9471, 0.2357], ["Te", "4a", 0.0514, 0.6723, 0.9535], ["Te", "4a", 0.081, 0.6998, 0.5499], ["Te", "4a", 0.2093, 0.3473, 0.7193], ["Te", "4a", 0.2059, 0.384, 0.2631]], "relaxed_in": "r²SCAN+rVV10", "starting_structure": "a guess, made by putting other elements into another crystal's structure, and relaxing or resizing it with learned potentials"}, "ground_state": {"method": "r²SCAN+rVV10", "program": "dft", "energy_above_hull_meV_per_atom": 0, "magnetic_order": "none"}, "notes_on_the_results": {"notes": ["Every transition is moved up by 0.39 eV, which makes the least direct gap 2.01 eV, as in HSE06. The band gap in HSE06 is 1.94 eV, and without phonons nothing is absorbed between the two.", "The transition across r²SCAN+rVV10's least direct gap, at the zone-boundary point k = (0, 0.5, 0.5), is weak: its Kane energy 2|p|²/m is 0.05 eV, as a mean over polarisations (0.06 along a, 0.08 along b and 0.00 along c). Several states lie at each end, and the Kane energy is summed over those at one end. The first transition at that point whose mean Kane energy is 1 eV or more lies 0.19 eV higher.", "The polarisations' onsets lie close together: their spread, from where one reaches 1 per μm to where all do, is 0.06 eV.", "Up to 9 eV, the mean ε₂, smoothed by 0.1 eV, has a peak of 11 at 5.1 eV.", "Light of 589 nm lies above the direct gap, so the index there is the real part of a complex one, which we haven't tested and which can change fast with the wavelength. The mean index rises by 0.2387 from 656 to 486 nm, for an Abbe number of 9.7, which doesn't count, since the crystal absorbs at or near those wavelengths.", "Sunlight (AM1.5G) offers 16.0 mA/cm² above the band gap of 1.94 eV, of which a film 500 nm thick on a mirror, with no reflection at its front, absorbs 11.6 by direct transitions. With only the radiative loss of a perfect absorber with that gap, a film's efficiency would be 17.4%."]}, "run_times": {"this_property": ["HSE06 single point with band energies (36 atoms, 4 k-points, bands at 7 k-points): 68 s on 32 vCPUs (AMD EPYC).", "r²SCAN+rVV10 single point with independent-particle optics (36 atoms, 3×3×3 k-mesh, 463 bands, k·p interpolation between the k-points): 2.0 min on 16 vCPUs (AMD EPYC).", "r²SCAN+rVV10 single point with independent-particle optics (36 atoms, 3×3×3 k-mesh, 1 k-point for the optics, 111 empty bands): 1.7 min on 16 vCPUs (AMD EPYC).", "Together these used 95 vCPU-minutes."]}}